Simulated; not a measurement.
{"material": "amorphous SiO₂/largely crystalline HfO₂ with an oxide layer of 75% Be and 25% Ga", "family": "dipole layers between amorphous silica and largely crystalline hafnia", "design": {"dopant": "Ga", "codopant": "Be", "share": 75}, "added_cations_1e14_per_cm2": {"Be": 5.44, "Ga": 1.81}, "method": "Learned potentials made this structure. NEP89 quenched the two films, and PET-MAD relaxed them, and then, with every mass set to 25 u, melted the middle of the stack at 5000 K, held it at 3200 K for 4.5 ps, cooled it to 1400 K in 9 ps and then to 100 K, and relaxed it. r²SCAN at 500 eV (PAW, Γ point, dipole correction) then relaxed it for up to 12 steps, towards 0.12 eV/Å. Atoms tagged 0 stayed where the potentials put them, and those tagged 2 moved as one body. The undoped stacks' and crystalline oxides' values were calculated beforehand in the DFT code, with the same PAW files. A threshold shift is the vacuum step of a blank, which is the same stack with a layer of HfO₂, less this stack's.", "check_against_measurements": "This method missed its check: for six elements, differences between mean shifts were 0.32 V off, where 0.25 was allowed and predicting no change gives 0.44. That supports a large change's direction, and not its size. The other quantities are unchecked. No measured shift was compared for Be. No measured shift was compared for Ga.", "limits": "There is no silicon channel, gate metal or fixed charge, and the layer was put at the interface by hand. The potentials have no explicit long-range electrostatics. PET-MAD's energies favour large dipoles more than r²SCAN's do, so it probably exaggerates differences between layers. The slab's free faces can set its gap. The melt's height is fixed by an assumed volume for each oxide, which the added thickness mostly repeats.", "note": "This is one small glass. Its step scatters from glass to glass by 0.6 to 1.2 V, depending on the layer, so only the mean of many is a prediction. A state's shares are as the DFT code divides it among the atoms, and another division would give other shares.", "zero_of_the_shifts": "The blank only adds HfO₂ to HfO₂, which should shift nothing, yet its vacuum step lies 0.26 ± 0.05 V from that of the stack with no layer, for an unknown cause. So the zero of these shifts is unsure by about that much, and those from the blank were mostly more negative than the measured ones.", "threshold_shift_of_all_cells_V": {"mean": 0.144, "standard_error": 0.078, "cells": 127, "mean_from_the_stack_with_no_layer": 0.412}, "r2SCAN": {"vacuum_step_hafnia_less_silica_eV": -1.848, "slab_gap_eV": 4.112, "highest_filled_state_shares": {"O": 0.93, "Si": 0.02, "Hf": 0.02, "Be": 0.03, "Ga": 0.0}, "lowest_empty_state_shares": {"O": 0.39, "Si": 0.0, "Hf": 0.61, "Be": 0.0, "Ga": 0.0}, "threshold_shift_V": 1.114, "largest_force_left_eV_per_angstrom": 0.366, "dopants": {"Be": {"effective_coordination_number": 3.04, "oxygen_bond_angstrom": 1.577, "share_of_its_oxygens_on_Si": 0.47, "share_of_its_oxygens_on_Hf": 0.65}, "Ga": {"effective_coordination_number": 3.95, "oxygen_bond_angstrom": 1.856, "share_of_its_oxygens_on_Si": 0.5, "share_of_its_oxygens_on_Hf": 0.62}}, "Si_O_Si_bridges": 40, "oxygens_on_one_Si": 16, "O_O_bonds": 0}, "structure_from_the_learned_potentials": {"cell_angstrom": [10.5, 10.5, 28.0], "elements": "O O Si O O O O O O O Si O O O Si Si O O Si Si O O Si Si O O Si O Si Si O Si Si Si Si Si O Si Si O Si O Si O O O O O Si O O O O O O Si O O O O O O O Si O O Si O O O O O O Hf Hf Hf O O O Hf O O O O O Hf O O O Hf Hf Hf O O O Hf O O O O O Hf O O O O O O O Hf O O O O Hf O Hf O O Hf Hf O O O Hf O O O O O Hf O Hf Hf Hf Hf O Hf O O O Hf O Hf Be O O O Be O O Be Be O O Ga O O Be Be Ga", "tags": "10100010110100101111011010000011100011111111101011110000100000100001011122112221211122111112122221211212212122121111121221112222222111121112222111111111111111111", "positions_angstrom": [[8.614, 8.834, 10.188], [10.096, 2.97, 6.215], [2.569, 10.459, 11.228], [10.276, 7.886, 8.338], [8.275, 9.634, 7.695], [0.673, 5.413, 7.457], [8.189, 4.783, 10.548], [6.567, 9.819, 5.55], [1.345, 6.279, 9.867], [3.548, 9.224, 11.567], [7.968, 6.648, 6.564], [1.483, 0.14, 15.251], [10.433, 0.871, 7.76], [6.603, 4.826, 8.556], [1.641, 9.695, 13.927], [10.237, 1.318, 6.205], [4.347, 5.044, 13.707], [10.053, 1.516, 13.36], [8.915, 1.705, 12.235], [1.652, 5.038, 10.894], [8.426, 7.992, 5.708], [5.916, 10.236, 16.631], [5.335, 5.627, 12.549], [3.906, 7.888, 8.114], [3.339, 1.353, 10.894], [9.047, 0.356, 5.581], [1.273, 0.52, 8.591], [5.052, 3.951, 6.735], [8.095, 9.594, 6.082], [8.754, 8.41, 8.647], [4.608, 7.116, 12.095], [5.305, 7.991, 10.803], [3.062, 2.505, 9.775], [2.573, 0.771, 6.051], [4.541, 2.48, 7.185], [5.128, 10.182, 6.215], [10.429, 6.715, 13.251], [5.042, 9.279, 15.543], [7.832, 9.295, 11.536], [8.31, 8.314, 12.769], [6.714, 5.286, 10.124], [1.8, 0.151, 12.622], [7.731, 2.772, 14.512], [2.771, 4.003, 10.281], [2.219, 5.464, 12.318], [2.347, 10.496, 7.486], [8.19, 0.286, 11.95], [4.578, 6.407, 7.965], [9.433, 3.78, 10.225], [0.225, 4.291, 11.026], [6.431, 6.887, 10.318], [9.234, 2.264, 10.758], [7.896, 7.128, 8.133], [5.435, 1.147, 6.897], [3.135, 2.264, 6.389], [9.962, 4.317, 7.177], [9.786, 1.69, 16.828], [4.354, 2.448, 8.792], [2.32, 7.533, 7.875], [6.473, 6.124, 6.207], [8.878, 5.3, 6.454], [1.109, 0.936, 5.37], [4.387, 8.358, 9.55], [0.96, 6.769, 8.351], [9.624, 3.639, 8.624], [4.681, 8.892, 7.1], [5.628, 5.337, 7.358], [1.722, 2.04, 8.999], [3.78, 10.468, 5.291], [0.017, 9.295, 13.811], [7.927, 2.81, 12.908], [1.486, 10.159, 9.968], [5.63, 5.651, 20.698], [6.885, 2.149, 22.28], [9.99, 0.463, 15.053], [8.327, 4.176, 17.399], [8.353, 5.653, 20.885], [5.631, 2.149, 20.697], [5.593, 0.4, 22.654], [8.833, 7.603, 17.211], [5.591, 7.406, 22.654], [7.903, 1.2, 15.019], [6.843, 2.2, 17.046], [2.647, 8.426, 13.914], [0.338, 3.901, 22.646], [9.469, 7.401, 21.172], [4.501, 0.012, 14.638], [1.69, 0.385, 18.616], [6.855, 3.913, 18.831], [8.046, 0.402, 17.456], [5.145, 1.618, 15.606], [6.887, 9.148, 22.28], [3.783, 3.02, 15.144], [3.105, 2.152, 20.894], [5.634, 9.146, 20.696], [9.468, 3.901, 21.172], [0.339, 0.4, 22.647], [9.746, 7.157, 18.974], [8.355, 9.15, 20.886], [0.877, 7.559, 16.048], [6.723, 0.502, 18.981], [4.217, 7.404, 21.184], [9.411, 0.524, 19.043], [8.035, 7.399, 22.702], [2.78, 3.901, 22.706], [7.4, 5.994, 17.537], [5.592, 3.903, 22.655], [4.313, 3.938, 19.024], [8.032, 3.901, 22.698], [1.63, 9.15, 22.279], [9.972, 5.48, 17.005], [0.338, 7.401, 22.647], [4.259, 0.28, 19.098], [1.937, 4.906, 15.029], [0.7, 5.713, 18.598], [6.742, 5.887, 13.249], [5.639, 2.236, 18.679], [0.381, 5.645, 20.69], [1.714, 8.052, 18.677], [1.631, 5.649, 22.278], [6.887, 5.651, 22.279], [4.831, 7.356, 18.986], [5.923, 8.185, 14.818], [2.478, 5.892, 17.555], [9.468, 0.402, 21.174], [3.103, 9.154, 20.894], [2.779, 0.402, 22.709], [3.104, 5.653, 20.892], [0.378, 2.149, 20.692], [8.034, 0.4, 22.701], [4.219, 0.402, 21.185], [3.957, 1.902, 17.34], [0.194, 6.053, 15.004], [0.325, 1.947, 18.54], [5.567, 9.226, 18.568], [4.22, 3.903, 21.182], [4.906, 4.868, 16.549], [5.571, 5.504, 18.447], [8.701, 6.98, 15.276], [0.38, 9.146, 20.692], [8.351, 2.15, 20.885], [1.632, 2.15, 22.278], [2.777, 7.401, 22.707], [3.008, 4.047, 16.738], [2.746, 5.039, 13.651], [5.589, 4.725, 11.211], [9.145, 9.548, 16.375], [1.538, 3.525, 18.015], [1.323, 9.372, 19.296], [8.555, 3.85, 15.397], [7.425, 8.716, 18.062], [9.837, 8.077, 13.184], [3.13, 0.822, 18.231], [6.231, 9.188, 11.366], [9.669, 3.831, 18.968], [7.356, 7.328, 14.099], [6.133, 3.14, 14.649], [4.02, 8.667, 16.712], [4.954, 4.194, 14.931], [3.457, 8.187, 12.658], [2.434, 7.731, 17.036]]}, "structure_after_r2SCAN": {"cell_angstrom": [10.5, 10.5, 28.0], "elements": "O O Si O O O O O O O Si O O O Si Si O O Si Si O O Si Si O O Si O Si Si O Si Si Si Si Si O Si Si O Si O Si O O O O O Si O O O O O O Si O O O O O O O Si O O Si O O O O O O Hf Hf Hf O O O Hf O O O O O Hf O O O Hf Hf Hf O O O Hf O O O O O Hf O O O O O O O Hf O O O O Hf O Hf O O Hf Hf O O O Hf O O O O O Hf O Hf Hf Hf Hf O Hf O O O Hf O Hf Be O O O Be O O Be Be O O Ga O O Be Be Ga", "tags": "10100010110100101111011010000011100011111111101011110000100000100001011122112221211122111112122221211212212122121111121221112222222111121112222111111111111111111", "positions_angstrom": [[8.572, 8.821, 10.193], [10.096, 2.97, 6.215], [2.496, 10.495, 11.252], [10.276, 7.886, 8.338], [8.275, 9.634, 7.695], [0.673, 5.413, 7.457], [8.124, 4.767, 10.564], [6.567, 9.819, 5.55], [1.291, 6.278, 9.866], [3.462, 9.26, 11.6], [7.968, 6.648, 6.564], [1.219, 0.028, 15.244], [10.433, 0.871, 7.76], [6.603, 4.826, 8.556], [1.449, 9.657, 13.88], [10.237, 1.318, 6.205], [4.121, 5.08, 13.659], [9.878, 1.506, 13.358], [8.77, 1.709, 12.206], [1.576, 5.028, 10.874], [8.426, 7.992, 5.708], [5.578, 10.295, 16.493], [5.144, 5.603, 12.506], [3.906, 7.888, 8.114], [3.273, 1.394, 10.937], [9.047, 0.356, 5.581], [1.273, 0.52, 8.591], [5.052, 3.951, 6.735], [8.095, 9.594, 6.082], [8.754, 8.41, 8.647], [4.479, 7.115, 12.049], [5.24, 7.972, 10.793], [3.05, 2.519, 9.774], [2.573, 0.771, 6.051], [4.541, 2.48, 7.185], [5.128, 10.182, 6.215], [10.158, 6.541, 13.366], [4.727, 9.336, 15.398], [7.75, 9.277, 11.517], [8.152, 8.268, 12.757], [6.65, 5.272, 10.13], [1.659, 0.152, 12.617], [7.542, 2.832, 14.444], [2.73, 4.017, 10.281], [2.055, 5.525, 12.298], [2.347, 10.496, 7.486], [8.073, 0.272, 11.947], [4.578, 6.407, 7.965], [9.365, 3.766, 10.212], [0.166, 4.253, 11.008], [6.368, 6.875, 10.313], [9.135, 2.25, 10.736], [7.896, 7.128, 8.133], [5.435, 1.147, 6.897], [3.135, 2.264, 6.389], [9.962, 4.317, 7.177], [9.513, 1.548, 16.678], [4.354, 2.448, 8.792], [2.32, 7.533, 7.875], [6.473, 6.124, 6.207], [8.878, 5.3, 6.454], [1.109, 0.936, 5.37], [4.314, 8.371, 9.562], [0.96, 6.769, 8.351], [9.624, 3.639, 8.624], [4.681, 8.892, 7.1], [5.628, 5.337, 7.358], [1.727, 2.043, 8.981], [3.78, 10.468, 5.291], [-0.141, 9.19, 13.719], [7.783, 2.84, 12.844], [1.453, 10.177, 9.974], [5.204, 5.683, 20.562], [6.458, 2.181, 22.143], [9.723, 0.374, 14.99], [7.891, 4.183, 17.382], [7.927, 5.685, 20.748], [5.204, 2.182, 20.561], [5.166, 0.432, 22.518], [8.401, 7.598, 17.123], [5.165, 7.438, 22.517], [7.62, 1.245, 14.929], [6.594, 2.275, 16.978], [2.486, 8.401, 13.903], [-0.088, 3.934, 22.509], [9.043, 7.433, 21.036], [4.231, 0.071, 14.47], [1.326, 0.382, 18.514], [6.391, 3.977, 18.773], [7.709, 0.388, 17.349], [4.904, 1.662, 15.448], [6.461, 9.18, 22.143], [3.55, 3.058, 15.02], [2.679, 2.184, 20.757], [5.207, 9.178, 20.56], [9.041, 3.933, 21.035], [-0.088, 0.433, 22.51], [9.386, 7.388, 18.896], [7.928, 9.182, 20.749], [0.44, 7.238, 16.236], [6.34, 0.536, 18.853], [3.791, 7.436, 21.047], [9.033, 0.488, 18.919], [7.608, 7.431, 22.566], [2.353, 3.933, 22.569], [6.981, 6.048, 17.517], [5.165, 3.936, 22.518], [3.874, 3.945, 18.874], [7.606, 3.933, 22.562], [1.203, 9.182, 22.143], [9.535, 5.478, 17.155], [-0.089, 7.433, 22.51], [3.864, 0.309, 18.969], [1.622, 4.868, 14.984], [0.439, 6.148, 18.468], [6.542, 5.863, 13.222], [5.279, 2.261, 18.551], [-0.046, 5.677, 20.553], [1.391, 8.08, 18.537], [1.205, 5.681, 22.142], [6.46, 5.683, 22.143], [4.409, 7.418, 18.873], [5.625, 8.226, 14.706], [2.312, 5.907, 17.52], [9.042, 0.434, 21.037], [2.676, 9.186, 20.757], [2.352, 0.434, 22.572], [2.677, 5.685, 20.756], [-0.049, 2.181, 20.555], [7.608, 0.432, 22.564], [3.792, 0.434, 21.048], [3.646, 1.897, 17.179], [-0.293, 5.717, 15.052], [-0.06, 1.971, 18.408], [5.178, 9.274, 18.442], [3.793, 3.936, 21.046], [4.624, 4.873, 16.434], [5.12, 5.558, 18.325], [8.335, 6.885, 15.246], [-0.047, 9.178, 20.555], [7.924, 2.182, 20.749], [1.205, 2.183, 22.141], [2.351, 7.433, 22.57], [2.698, 4.008, 16.662], [2.5, 5.073, 13.646], [5.466, 4.718, 11.167], [8.725, 9.49, 16.2], [1.176, 3.407, 17.772], [0.937, 9.424, 19.17], [8.436, 3.902, 15.322], [7.029, 8.769, 17.952], [9.65, 7.935, 13.221], [2.755, 0.841, 18.073], [6.15, 9.182, 11.34], [9.112, 3.582, 18.846], [7.075, 7.354, 14.03], [5.952, 3.238, 14.595], [3.699, 8.718, 16.568], [4.708, 4.238, 14.889], [3.342, 8.193, 12.648], [2.168, 7.704, 16.851]]}, "run_times": ["melt and quench of 2 cells with the learned potential PET-MAD, 64 runs (161 atoms): 1,880 to 5,848 s each on 4 vCPUs (AMD EPYC, Intel Xeon).", "r²SCAN relaxation, 127 runs (161 atoms): 128 to 845 s each on 16 vCPUs (AMD EPYC, Intel Xeon).", "HSE06 single point, 4 runs (161 atoms): 317 to 617 s each on 16 vCPUs (AMD EPYC)."]}